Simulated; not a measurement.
{"formula": "GaOF", "space_group": "Pmmn", "property": "orbital make-up of the electronic states", "method": {"name": "r²SCAN+rVV10, with Löwdin's projections of the states", "program": "our DFT code", "known_error": "In our tests on 61 crystals, our DFT code and VASP agreed within 0.05 eV on a centre and 1 point on a share nine times in ten, but another choice of orbitals often changes a share by 10 to 60% of itself, and typically moves a centre by 0.1 eV, or by 0.3 for an early metal's d and 0.7 for a metal's p."}, "notes": ["Our DFT code projects the states on free atoms' orbitals, made orthogonal by Löwdin's method, and our own script averages over energy, so counts and shares are approximate.", "A shell's centre is the mean energy of the middle 80% of its filled states, over all its element's atoms, and its marks are the means around their 10% and 90% points. Its count includes its share of the bonds, so a formally empty shell has one too.", "What a shell has below the lowest energy that is counted, as in the 2s bands of N, O and F, is left out, so its count can be short.", "Energies are from the valence-band top, and states are counted down to −12 eV, or −17 for Ga 4s. A shell may have gaps between its marks, so its centre is a mean and needn't be a level. Weight in a distant band can pull a mark far out, and the centre too.", "The shares of the highest filled and the lowest empty state are means over any states that are degenerate with them. Those within 0.3 eV can differ, since a flatter band nearby can outweigh that state.", "The rest of the states lies in shells that aren't named, such as most elements' outer s, or in no orbital, as between the atoms.", "The remaining notes are on the crystal's structure and ground state.", "The gap in r²SCAN+rVV10 is typically 20 to 30% too narrow, by our tests."], "caution": "The crystal's structure or ground state is in some doubt; see the notes after the results.", "structure": {"origin_choice": 2, "cell": {"a": 2.99, "b": 3.767, "c": 5.652}, "sites": [["Ga", "2a", 0.25, 0.25, 0.1579], ["O", "2b", 0.25, 0.75, 0.0873], ["F", "2b", 0.25, 0.75, 0.6277]], "relaxed_in": "r²SCAN+rVV10", "starting_structure": "a calculated one from the Open Quantum Materials Database"}, "values": {"filled_shells": {"Ga 4s": {"electrons_per_atom": 0.5, "centre_eV": -5.92, "lower_mark_eV": -6.9, "upper_mark_eV": -3.1}, "Ga 4p": {"electrons_per_atom": 0.6, "centre_eV": -3.9, "lower_mark_eV": -5.4, "upper_mark_eV": -1.5}, "O 2p": {"electrons_per_atom": 4.9, "centre_eV": -2.22, "lower_mark_eV": -5.6, "upper_mark_eV": -0.5}, "F 2p": {"electrons_per_atom": 5.5, "centre_eV": -3.63, "lower_mark_eV": -5.6, "upper_mark_eV": -1.9}}, "shares_within_0.3_eV_of_the_valence_band_top_percent": {"O 2p": 94, "F 2p": 2, "Ga 4p": 1, "the rest": 3}, "shares_within_0.3_eV_of_the_conduction_band_bottom_percent": {"Ga 4s": 62, "Ga 4p": 7, "F 2p": 5, "O 2p": 2, "the rest": 24}, "shares_of_the_highest_filled_state_percent": {"O 2p": 98, "the rest": 1}, "shares_of_the_lowest_empty_state_percent": {"Ga 4s": 67, "F 2p": 4, "Ga 4p": 4, "the rest": 24}}, "ground_state": {"method": "r²SCAN+rVV10", "program": "our DFT code", "energy_above_hull_meV_per_atom": 64, "magnetic_order": "none"}, "notes_on_the_results": {"notes": ["The remaining notes are on the crystal's structure and ground state.", "Another structure of this formula, one from OQMD in space group P4_12_12, lies 48 meV per atom below the crystal."]}, "run_times": {"this_property": ["Our DFT code, r²SCAN+rVV10 single point with density of states (6 atoms, 315 k-points, 2,850-point k-mesh for the density of states): 7 s on 16 vCPUs (AMD EPYC)."]}}